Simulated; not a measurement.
{"formula": "Mn2Ta2O7", "space_group": "C2/m", "property": "band gap", "method": {"name": "HSE06, without phonons or spin–orbit coupling, but for the values that name the coupling", "program": "dft", "known_error": "In our tests on 44 magnetic insulators of 3d metals, HSE06 missed the measured gap, mostly an edge of absorption, by 0.7 eV on average, and was usually too wide."}, "notes": ["Whether the gap is direct is judged in the zone of the magnetic cell, which is twice as large as the crystal's primitive cell and folds its bands.", "Excitations within a partly filled d shell can absorb light far below this gap.", "That is with the moments along c, and is only an estimate, since a magnet's band edges may be other states in the two methods.", "The remaining notes are on the crystal's structure and ground state.", "r²SCAN+U can choose the wrong magnetic order, or give one to a crystal that really has none."], "caution": "The crystal's structure or ground state is in some doubt; see the notes after the results.", "structure": {"cell": {"a": 6.615, "b": 9.021, "c": 5.372, "beta": 100.66}, "sites": [["Mn", "4g", 0, 0.3095, 0], ["Ta", "4i", 0.256, 0, 0.391], ["O", "2c", 0, 0, 0.5], ["O", "4i", 0.4368, 0, 0.7174], ["O", "8j", 0.2263, 0.1715, 0.2019]], "relaxed_in": "r²SCAN+U (U = 1.7 eV on Mn)", "starting_structure": "a calculated one from the Alexandria database"}, "values": {"band_gap_eV": 4.19, "gap_type": "indirect", "least_direct_gap_eV": 4.29, "band_gap_with_spin_orbit_eV": 4.17, "sizes_of_the_largest_moments_within_atomic_spheres_μB": {"Mn": 4.19}}, "ground_state": {"method": "r²SCAN+U", "program": "dft", "energy_above_hull_meV_per_atom": 65, "band_gap_eV": 3.22, "band_gap_with_spin_orbit_eV": 3.2, "magnetic_order": "antiferromagnetic"}, "notes_on_the_results": {"notes": ["The gap with spin–orbit coupling is HSE06's, less the 0.02 eV that the coupling takes from the gap in r²SCAN+U on this structure.", "The remaining notes are on the crystal's structure and ground state.", "Learned potentials relaxed some other structures of this formula and put them higher, and DFT didn't calculate them, so one may still be lower."]}, "run_times": {"this_property": ["HSE06 single point with band energies (22 atoms, 18 k-points, bands at 6 k-points, spin-polarised): 54 s on 16 vCPUs (AMD EPYC)."]}}